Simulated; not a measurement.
{"formula": "C10H11BrO2", "space_group": "P2_1", "property": "Bader charges", "method": {"name": "r²SCAN+rVV10, with Bader's analysis of the density", "program": "our DFT code", "known_error": "In our tests on over 100 crystals, our DFT code's and VASP's mean charges of an element differed by 0.01 e in the median, and by about 0.3 e at most, in perchlorates, where our DFT code's match a calculation with all the electrons."}, "notes": ["Sites are numbered by element in the order of the structure's list, and are given only where an element's atoms differ by 0.05 e or more.", "A Bader charge is not an oxidation state: in a salt it's usually smaller, and in an alloy it also counts how the atoms share the space.", "Our own script averages the atoms' charges, and gives any maximum of the density on a bond between two like atoms of a non-metal or metalloid to those atoms.", "The remaining notes are on the crystal's structure and ground state.", "In a crystal of molecules, the gap in r²SCAN+rVV10 was typically 35 to 45% narrower than by G₀W₀ in our tests."], "structure": {"cell": {"a": 6.251, "b": 8.828, "c": 8.195, "beta": 93.06}, "sites": [["C", "2a", -0.0014, 0, 0.2687], ["C", "2a", 0.0224, 0.7838, 0.8061], ["C", "2a", 0.0559, 0.1006, 0.5519], ["C", "2a", 0.0827, 0.6211, 0.8508], ["C", "2a", 0.2113, 0.3228, 0.2083], ["C", "2a", 0.2356, 0.9675, 0.2727], ["C", "2a", 0.2894, 0.1084, 0.5306], ["C", "2a", 0.3695, 0.0898, 0.3598], ["C", "2a", 0.3736, 0.2427, 0.2768], ["C", "2a", 0.4363, 0.1278, 0.6536], ["H", "2a", 0.0254, 0.5934, 0.9711], ["H", "2a", 0.0875, 0.3948, 0.7588], ["H", "2a", 0.0931, 0.8133, 0.6902], ["H", "2a", 0.1021, 0.8589, 0.8964], ["H", "2a", 0.2574, 0.6135, 0.8625], ["H", "2a", 0.2508, 0.4342, 0.1623], ["H", "2a", 0.2646, 0.8602, 0.3365], ["H", "2a", 0.2839, 0.9521, 0.1476], ["H", "2a", 0.3936, 0.6229, 0.3669], ["H", "2a", 0.4653, 0.5495, 0.6263], ["H", "2a", 0.4698, 0.7968, 0.7174], ["O", "2a", 0.0289, 0.6402, 0.3248], ["O", "2a", 0.0713, 0.5405, 0.5687], ["Br", "2a", 0.3915, 0.166, 0.8751]], "relaxed_in": "r²SCAN+rVV10", "starting_structure": "a measured one from the Crystallography Open Database"}, "values": {"mean_charges_e": {"C": 0.19, "H": 0.05, "O": -1.18, "Br": -0.03}, "charges_of_unlike_sites_e": {"C1": 0.41, "C2": 0.02, "C3": 1.62, "C4": 0.02, "C5": -0.06, "C6": 0.02, "C7": 0.02, "C8": 0.06, "C9": -0.09, "C10": -0.14, "H1": 0.03, "H2": 0.07, "H3": 0.01, "H4": 0.02, "H5": 0.01, "H6": 0.05, "H7": 0.03, "H8": 0.03, "H9": 0.16, "H10": 0.05, "H11": 0.03, "O1": -1.22, "O2": -1.14}, "mean_basin_volumes_Å3": {"C": 8.9, "H": 6.4, "O": 15.4, "Br": 34.6}}, "ground_state": {"method": "r²SCAN+rVV10", "program": "our DFT code", "energy_above_hull_meV_per_atom": 231, "magnetic_order": "none"}, "run_times": {"this_property": ["Our DFT code, r²SCAN+rVV10 single point with Bader charges (48 atoms, 90 k-points): 37 s on 16 vCPUs (AMD EPYC)."]}}